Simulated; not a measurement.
{"formula": "Sc6GaAl2", "space_group": "P4_2/mnm", "property": "magnetic ground state among collinear orders", "method": {"name": "r²SCAN", "program": "dft", "known_error": "On metals with no moment on V to Ni or in an f shell in our tests, it told rightly whether a magnet has a net moment or is an antiferromagnet in 4 of 7, gave moments to 7 of 18 that have no magnetic order, and made weak magnets' moments several times too large. Its competing phases and elements may have used any of our builds. Put on one zero, their energies agreed within 0.13 meV per atom in nine of ten, but about one magnetic run in fifty ended in another state."}, "notes": ["The moments are spins alone, and a site's is that within a sphere whose radius is about 0.4 of its atom's shortest bond.", "A label such as Sc1 counts that element's sites, in the structure's order."], "caution": "Some of these results are doubtful; see the notes after them.", "values": {"magnetic_order": "antiferromagnetic", "kind_of_order_is_decided_in_this_method": false, "net_moment_μB_per_formula_unit": 0.0, "site_moments_μB": {"Sc1": [0.17, -0.17], "Sc2": [0.12, -0.12, 0.1, -0.1]}, "list_of_orders": [{"order": "the ground state's order (spins opposed in all of the Sc1–Sc1 pairs at 3.28 Å)", "energy_meV_per_magnetic_atom": -2.3}, {"order": "parallel spins (0.1 μB on Sc)", "energy_meV_per_magnetic_atom": -1.4}, {"order": "no moments", "energy_meV_per_magnetic_atom": 0}]}, "structure": {"cell": {"a": 9.1, "c": 4.614}, "sites": [["Sc", "4f", 0.3724, 0.3724, 0], ["Sc", "8i", 0.0237, 0.3122, 0], ["Ga", "2a", 0, 0, 0], ["Al", "4g", 0.2983, 0.7017, 0]], "relaxed_in": "r²SCAN", "starting_structure": "a calculated one from the Alexandria database"}, "ground_state": {"method": "r²SCAN", "program": "dft", "energy_above_hull_meV_per_atom": 65}, "notes_on_the_results": {"notes": ["By their coarse meshes of k-points, the list's energies can be several meV off.", "The magnetic order is undecided, since the lowest states are too close to rank with confidence. One of them has a net moment of 0.6 μB per formula unit, and the values are for another. Spins are parallel out to 3.17 Å, and opposed in half of the Sc1–Sc2 pairs at 3.22 Å and in all of the Sc1–Sc1 pairs at 3.28 Å. DFT often gives a metal weak moments that the real one lacks, so this one's may not be real.", "This is the lowest state found from nine collinear starts. The list's distances and energies, per Sc, are from rougher runs with fewer k-points, on the structure relaxed from parallel spins. With the full k-points, and relaxed only where that promised a gain, this state lies 1.1 meV per Sc below parallel spins. Relaxing this order promised next to no gain, so its structure is the one to which the parallel start relaxed."]}}